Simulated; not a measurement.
{"formula": "Y7Zn3", "space_group": "Amm2", "property": "Bader charges", "method": {"name": "r²SCAN, with Bader's analysis of the density", "program": "our DFT code", "known_error": "In our tests on over 100 crystals, our DFT code's and VASP's mean charges of an element differed by 0.01 e in the median, and by about 0.3 e at most, in perchlorates, where our DFT code's match a calculation with all the electrons."}, "notes": ["Sites are numbered by element in the order of the structure's list, and are given only where an element's atoms differ by 0.05 e or more.", "A Bader charge is not an oxidation state: in a salt it's usually smaller, and in an alloy it also counts how the atoms share the space.", "Our own script averages the atoms' charges, and gives any maximum of the density on a bond between two like atoms of a non-metal or metalloid to those atoms.", "Electrons between the atoms, as in an electride, count as an atom's unless the density has a maximum there."], "caution": "The crystal's structure or ground state is in some doubt; see the notes after the results.", "structure": {"cell": {"a": 5.228, "b": 3.652, "c": 27.975}, "sites": [["Y", "2a", 0, 0, 0], ["Y", "2a", 0, 0, 0.1715], ["Y", "2a", 0, 0, 0.3836], ["Y", "2a", 0, 0, 0.785], ["Y", "2b", 0.5, 0, 0.0811], ["Y", "2b", 0.5, 0, 0.2592], ["Y", "2b", 0.5, 0, 0.4615], ["Zn", "2a", 0, 0, 0.5842], ["Zn", "2b", 0.5, 0, 0.6725], ["Zn", "2b", 0.5, 0, 0.8544]], "relaxed_in": "r²SCAN", "starting_structure": "a calculated one from the Alexandria database"}, "values": {"mean_charges_e": {"Y": 0.77, "Zn": -1.73}, "charges_of_unlike_sites_e": {"Y1": 0.56, "Y2": 1.37, "Y3": 0.64, "Y4": 0.21, "Y5": 1.34, "Y6": 0.82, "Y7": 0.49, "Zn1": -1.79, "Zn2": -1.74, "Zn3": -1.66}, "mean_basin_volumes_Å3": {"Y": 24.0, "Zn": 32.3}, "electrons_outside_the_atoms_per_formula_unit": 0.24}, "ground_state": {"method": "r²SCAN", "program": "our DFT code", "energy_above_hull_meV_per_atom": 117, "magnetic_order": "antiferromagnetic", "kind_of_order_is_decided_in_this_method": false}, "notes_on_the_results": {"notes": ["The density has maxima away from the nuclei, whose 0.24 electrons per formula unit belong to no atom.", "The remaining notes are on the crystal's structure and ground state.", "The magnetic order is undecided, since the lowest states are too close to rank with confidence. DFT often gives a metal weak moments that the real one lacks, so this one's may not be real."]}, "run_times": {"this_property": ["Our DFT code, r²SCAN single point with Bader charges (20 atoms, 225 k-points, spin-polarised): 3.5 min on 16 vCPUs (AMD EPYC)."]}}